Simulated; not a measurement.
{"formula": "Li7Sn3", "space_group": "P2_1/m", "property": "orbital make-up of the electronic states", "method": {"name": "r²SCAN, with Löwdin's projections of the states", "program": "our DFT code", "known_error": "In our tests on 61 crystals, our DFT code and VASP agreed within 0.05 eV on a centre and 1 point on a share nine times in ten, but another choice of orbitals often changes a share by 10 to 60% of itself, and typically moves a centre by 0.1 eV, or by 0.3 for an early metal's d and 0.7 for a metal's p."}, "notes": ["Our DFT code projects the states on free atoms' orbitals, made orthogonal by Löwdin's method, and our own script averages over energy, so counts and shares are approximate.", "A shell's centre is the mean energy of the middle 80% of its filled states, over all its element's atoms, and its marks are the means around their 10% and 90% points. Its count includes its share of the bonds, so a formally empty shell has one too.", "Energies are from the Fermi level, and states are counted down to −17 eV. A shell may have gaps between its marks, so its centre is a mean and needn't be a level. Weight in a distant band can pull a mark far out, and the centre too.", "Densities of states are of both spins, and are converged to about 5%, except beside narrow peaks and in dips. Those at the Fermi level are averaged over about 0.1 eV, so beside a steep edge they take in its tail.", "The rest of the states lies in shells that aren't named, such as most elements' outer s, or in no orbital, as between the atoms. Most metals' empty p shells aren't projected on, so their neighbours' counts and shares take in part of that weight.", "These states are calculated without spin–orbit coupling, which would split Sn 5p."], "structure": {"cell": {"a": 8.52, "b": 4.726, "c": 9.409, "beta": 106.06}, "sites": [["Li", "2e", 0.0041, 0.25, 0.3779], ["Li", "2e", 0.1858, 0.25, 0.1648], ["Li", "2e", 0.2026, 0.25, 0.6801], ["Li", "2e", 0.4005, 0.25, 0.9852], ["Li", "2e", 0.3994, 0.25, 0.4644], ["Li", "2e", 0.6042, 0.25, 0.2756], ["Li", "2e", 0.9936, 0.25, 0.8705], ["Sn", "2e", 0.5975, 0.25, 0.7745], ["Sn", "2e", 0.8026, 0.25, 0.5681], ["Sn", "2e", 0.8036, 0.25, 0.0827]], "relaxed_in": "r²SCAN", "starting_structure": "a measured one from the Crystallography Open Database"}, "values": {"filled_shells": {"Sn 5s": {"electrons_per_atom": 1.5, "centre_eV": -7.32, "lower_mark_eV": -9.0, "upper_mark_eV": -4.0}, "Sn 5p": {"electrons_per_atom": 3.7, "centre_eV": -2.09, "lower_mark_eV": -4.3, "upper_mark_eV": -0.6}}, "states_at_the_fermi_level_per_eV_per_atom": 0.16, "mean_states_per_eV_per_atom_in_ranges_from_the_fermi_level": {"−1.5 to 0 eV": 0.3, "−0.3 to 0 eV": 0.18, "0 to 0.3 eV": 0.12, "0 to 1.5 eV": 0.17}, "shares_at_the_fermi_level_percent": {"Sn 5p": 82, "Sn 5s": 5, "the rest": 13}, "states_at_the_fermi_level_per_eV_per_atom_of_its_element": {"Sn 5s": 0.025, "Sn 5p": 0.43}}, "ground_state": {"method": "r²SCAN", "program": "our DFT code", "energy_above_hull_meV_per_atom": 0, "magnetic_order": "none"}, "notes_on_the_results": {"notes": ["Within 1.5 eV of the Fermi level the density of states, per eV and atom and averaged over about 0.1 eV, is highest (0.40) at −1.30 eV. Within 1.5 eV of the Fermi level it is lowest (0.079) at +0.60 eV."]}, "run_times": {"this_property": ["Our DFT code, r²SCAN single point with density of states (20 atoms, 160 k-points, 896-point k-mesh for the density of states): 64 s on 16 vCPUs (AMD EPYC)."]}}